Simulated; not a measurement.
{"formula": "C8H18N2S", "space_group": "P-1", "property": "Bader charges", "method": {"name": "r²SCAN+rVV10, with Bader's analysis of the density", "program": "our DFT code", "known_error": "In our tests on over 100 crystals, our DFT code's and VASP's mean charges of an element differed by 0.01 e in the median, and by about 0.3 e at most, in perchlorates, where our DFT code's match a calculation with all the electrons."}, "notes": ["Sites are numbered by element in the order of the structure's list, and are given only where an element's atoms differ by 0.05 e or more.", "A Bader charge is not an oxidation state: in a salt it's usually smaller, and in an alloy it also counts how the atoms share the space.", "Our own script averages the atoms' charges, and gives any maximum of the density on a bond between two like atoms of a non-metal or metalloid to those atoms.", "The remaining notes are on the crystal's structure and ground state.", "In a crystal of molecules, the gap in r²SCAN+rVV10 was typically 35 to 45% narrower than by G₀W₀ in our tests."], "structure": {"cell": {"a": 5.848, "b": 9.136, "c": 9.729, "alpha": 71.92, "beta": 88.16, "gamma": 85.35}, "sites": [["C", "2i", 0.0014, 0.245, 0.1284], ["C", "2i", 0.0247, 0.5986, 0.7009], ["C", "2i", 0.1265, 0.285, 0.2463], ["C", "2i", 0.211, 0.146, 0.7664], ["C", "2i", 0.3544, 0.3522, 0.1884], ["C", "2i", 0.4537, 0.7802, 0.1219], ["C", "2i", 0.4661, 0.1755, 0.7493], ["C", "2i", 0.4974, 0.6931, 0.3899], ["H", "2i", 0.042, 0.6494, 0.9602], ["H", "2i", 0.0656, 0.4938, 0.7907], ["H", "2i", 0.0623, 0.4323, 0.3828], ["H", "2i", 0.108, 0.1654, 0.0856], ["H", "2i", 0.1574, 0.8076, 0.8287], ["H", "2i", 0.1102, 0.2515, 0.7681], ["H", "2i", 0.1844, 0.6482, 0.6555], ["H", "2i", 0.1539, 0.1122, 0.6755], ["H", "2i", 0.1792, 0.0552, 0.867], ["H", "2i", 0.2711, 0.7611, 0.1321], ["H", "2i", 0.3159, 0.6709, 0.4066], ["H", "2i", 0.3232, 0.4546, 0.0945], ["H", "2i", 0.4391, 0.3869, 0.2705], ["H", "2i", 0.4077, 0.412, 0.6177], ["H", "2i", 0.468, 0.2684, 0.1556], ["H", "2i", 0.4397, 0.2818, 0.5158], ["H", "2i", 0.4829, 0.8703, 0.0203], ["H", "2i", 0.4512, 0.3265, 0.8819], ["N", "2i", 0.1641, 0.1478, 0.3737], ["N", "2i", 0.4075, 0.9739, 0.2436], ["S", "2i", 0.2917, 0.9924, 0.3831]], "relaxed_in": "r²SCAN+rVV10", "starting_structure": "a measured one from the Crystallography Open Database"}, "values": {"mean_charges_e": {"C": 0.08, "H": 0.01, "N": -1.4, "S": 1.9}, "charges_of_unlike_sites_e": {"C1": -0.03, "C2": -0.01, "C3": 0.41, "C4": -0.02, "C5": -0.02, "C6": -0.02, "C7": 0.4, "C8": -0.04}, "mean_basin_volumes_Å3": {"C": 8.7, "H": 7.0, "N": 15.8, "S": 17.9}}, "ground_state": {"method": "r²SCAN+rVV10", "program": "our DFT code", "energy_above_hull_meV_per_atom": 149, "magnetic_order": "none"}, "notes_on_the_results": {"notes": ["The remaining notes are on the crystal's structure and ground state.", "Its volume ends 6% smaller than in the measured structure from which it began. The calculation leaves out thermal and zero-point expansion."]}, "run_times": {"this_property": ["Our DFT code, r²SCAN+rVV10 single point with Bader charges (58 atoms, 80 k-points): 27 s on 16 vCPUs (AMD EPYC)."]}}